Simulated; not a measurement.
{"property": "adsorption energy", "adsorbate": "Co(acac)2", "adsorbate_name": "bis(acetylacetonato)cobalt", "adsorbate_formula": "C10H14CoO4", "surface": "bare Cu(111)", "series": ["Adsorption of compounds of Co on bare Cu(111), changing the ligands", "Adsorption of the compounds M(acac)2 on bare Cu(111), changing the central atom M", "Adsorption of Co(acac)2 on the metals, nitrides and oxides that meet in selective deposition, changing the surface"], "definition": "The energy of the slab with one adsorbate, less those of the relaxed clean slab and the free adsorbate, so that a negative one means binding. It has no zero-point, thermal or spin–orbit term.", "method": "Plane-wave PAW DFT, with a dipole correction and Gaussian smearing of 0.2 eV, extrapolated to none. r²SCAN+rVV10 relaxed the slabs at a cutoff of 570 eV with a shifted 2×2 mesh, and their energies are single points with a shifted 3×3 mesh. rev-vdW-DF2 and vdW-DF2 each relaxed the lowest structure and its references again, with no search of its own (so a looser form may be lower in it) and with the slab scaled to its own lattice, at 510 eV (570 for vdW-DF2). The free adsorbate is in a box, at Γ with 0.01 eV of smearing, relaxed from a conformer that the learned potential OrbMol chose. The DFT code's cutoffs are the middle of a smooth edge, and its single points have its search for lower electronic states. Its runs with the adsorbate are spin-polarised, with a free moment.", "slab": "The slab was cut from the bulk crystal, with 4 atomic layers. The lowest 2 are held at the bulk's places. Its pattern was then repeated in a wider cell. Its cell has 108 Cu, and one adsorbate on one side, which is 0.67 per nm².", "search": "The learned potential PET-MAD with D3 and another learned potential proposed poses from 240 starts and 64 further moves. DFT took a few steps in 9 trials, and went on to relax 3. The search was for the whole molecule, and didn't look for its reactions, whose products may lie much lower. Starts were put in contact, so a barrier may lie between the gas and a structure here.", "known_errors": "Against 16 measured energies of NH₃ and small organic molecules on Cu, Ag, Au and Pt, r²SCAN+rVV10 failed our check. It missed them by 0.22 eV on average (31% of their mean), always binding too strongly, and changes between like cases by 0.22 eV (42%). The other methods' errors in the energies were 11% in rev-vdW-DF2, 34% in vdW-DF2 and 55% in RPBE (4 cases). None of those adsorbates had Co. Against the RPA on its own structures, on Cu, Ru, Mo and TiN, r²SCAN+rVV10 bound molecules more strongly by 0.42 eV on average (44%, in 38 cases), and atoms and radicals by 0.45 eV (12%, in 17). rev-vdW-DF2 did so by 21% and 13%. In 70 random cases, two searches that were at least as thorough as this one differed by over 0.05 eV in five (by up to 1.2 eV, or about 50%), and in a sixth only one of them found a minimum with the molecule whole. So a lower structure is missed in a few per cent or more. In 25 cases, 1.3 to 2 times the area moved the energy by 0.02 eV on average (1%), and 0.19 at most. On ten metallic faces two more held layers moved CO's and O's energies by 0.06 eV on average (2%), and by 0.13 at most.", "adsorption_energy_eV": {"r²SCAN+rVV10": -1.99, "rev-vdW-DF2": -2.12, "vdW-DF2": -1.32}, "agreement": "The 3 functionals agree on the sign. They span 0.80 eV, or 40% of r²SCAN+rVV10's value.", "log10_of_the_desorption_rate_per_s": {"about": "Only an estimate, which takes the binding energy for the barrier. Its prefactor of 1e16 per second is assumed, and could be off by two or three powers of ten. Each 0.1 eV of error in the energy is about another, and r²SCAN+rVV10 mostly binds too strongly, so the true rate is probably higher, and may lie outside the range. A reaction may come first.", "150 °C": {"r²SCAN+rVV10": -8, "range_over_the_functionals": [-9, 0]}, "300 °C": {"r²SCAN+rVV10": -1, "range_over_the_functionals": [-3, 4]}}, "in_r²SCAN+rVV10": {"geometry": {"about": "A bond here is a distance within 0.4 Å of the sum of two covalent radii, or 0.3 Å with H.", "binding": "Its Co is bonded to 2 Cu of the surface.", "bonds_to_the_surface": {"adsorbate Co (which had bonds to 4 O) to surface Cu": {"ang": [2.67, 2.68], "bond_index_ICOBI": [0.15, 0.14]}}, "height_of_its_lowest_Co_over_the_outermost_Cu_ang": 2.37, "its_most_changed_bonds_free_and_adsorbed_ang": {"Co–O": [[1.914, 1.867], [1.914, 1.867], [1.914, 1.87], [1.914, 1.872]], "C–C": [[1.402, 1.413], [1.402, 1.413], [1.402, 1.412], [1.402, 1.411]]}, "largest_move_in_the_slab_but_for_H_ang": {"Cu": 0.13}, "shortest_distance_to_its_periodic_images_ang": 4.28}, "parts_of_the_energy_eV": {"straining_the_slab": 0.11, "straining_the_adsorbate": 0.58, "between_its_periodic_images_without_the_slab": -0.01, "joining_the_two_in_those_shapes": -2.67}, "rVV10's_term_within_the_whole_eV": -1.23, "bader_charges_e": {"net_on_the_adsorbate's_atoms": -0.22, "at_its_closest_bonds_before_and_after": {"adsorbate Co (which had bonds to 4 O)": [1.4, 1.1], "surface Cu": [-0.03, 0.01]}}, "dipole_of_the_free_adsorbate_debye": 0.01, "work_function_clean_and_covered_eV": [4.94, 3.71], "d_band_centre_of_the_clean_site_from_the_fermi_level_eV": {"Cu": -2.6}, "moments_muB": {"free_adsorbate": 3.0, "clean_slab": 0.0, "slab_with_the_adsorbate": 0.56, "of_which_on_the_adsorbate_by_hirshfeld": 0.6}, "structure": {"about": "In Å, from the slab's nearest atom, with z along the outward normal.", "cell_ang": [[13.081, 0.0, 0.0], [-6.541, 11.329, 0.0], [0.0, 0.0, 30.0]], "adsorbate": ["Co -3.29 0.63 2.24", "C -6.95 -1.18 3.02", "C -5.99 -0.11 2.62", "O -4.77 -0.47 2.50", "C -6.43 1.22 2.48", "C -5.54 2.31 2.58", "C -6.05 3.66 2.97", "O -4.27 2.21 2.44", "H -7.98 -0.93 2.75", "H -6.90 -1.30 4.11", "H -6.67 -2.14 2.57", "H -7.48 1.42 2.67", "H -5.42 4.45 2.56", "H -7.09 3.81 2.65", "H -6.02 3.73 4.06", "C 0.37 2.45 3.03", "C -0.60 1.38 2.62", "O -1.81 1.74 2.51", "C -0.15 0.05 2.48", "C -1.04 -1.04 2.59", "C -0.53 -2.39 2.98", "O -2.31 -0.94 2.46", "H 1.39 2.20 2.76", "H 0.09 3.40 2.58", "H 0.31 2.56 4.12", "H 0.90 -0.15 2.67", "H -1.16 -3.18 2.57", "H 0.50 -2.54 2.66", "H -0.56 -2.47 4.07"], "nearest_atoms_of_the_slab": ["Cu 0.00 0.00 0.00", "Cu -6.59 1.26 -0.01", "Cu -4.37 2.53 -0.10", "Cu -2.23 -1.27 -0.10", "Cu -2.23 1.26 -0.12", "Cu -4.37 -0.02 -0.12", "Cu -6.57 3.79 -0.16", "Cu -0.01 -2.54 -0.16", "Cu -6.58 -1.28 -0.18", "Cu -0.01 2.54 -0.18", "Cu -4.38 5.05 -0.14", "Cu -2.21 -3.79 -0.14", "Cu -8.77 -0.01 -0.14", "Cu 2.17 1.27 -0.14", "Cu -0.02 5.04 -0.13", "Cu -6.57 -3.79 -0.14", "Cu -8.76 2.52 -0.13", "Cu 2.17 -1.28 -0.14", "Cu -2.19 3.80 -0.14", "Cu -4.40 -2.55 -0.14", "Cu 2.16 3.78 -0.13", "Cu -8.75 -2.53 -0.14", "Cu -8.75 5.04 -0.13", "Cu -6.57 6.29 -0.14", "Cu 2.16 -3.78 -0.13"]}}, "as_the_other_functionals_relaxed_it": {"rev-vdW-DF2": {"lattice_longer_by_percent": 1.3, "bond_from_its_Co_to_Cu_ang": 2.66}, "vdW-DF2": {"lattice_longer_by_percent": 5.4, "binding": "No atom of it is within bonding distance of the surface, and it has no ordinary hydrogen bond.", "distance_from_its_Co_to_Cu_ang": 3.38}}, "orbital_levels_from_the_vacuum_eV": {"about": "An empty level within 1.2 eV of the vacuum is left out.", "r²SCAN+rVV10": {"free_adsorbate": {"highest_filled": -4.53, "lowest_empty": -2.31}}}, "runs_below": "They are those on the slab with its adsorbate, and any that ran out of memory. The references' had like inputs, and are left out with their warnings. The first steps were stopped after six on purpose, which the DFT code can call a failure.", "run_times": ["relaxations with a learned potential, and not DFT (137 atoms): 73 s on one shared H100.", "search for poses with the learned potential PET-MAD-S 1.6.0 and D3 (137 atoms): 5,292 s on 16 vCPUs (AMD EPYC).", "r²SCAN+rVV10 first steps from several poses in the DFT code, 3 runs (137 atoms): 1,096 to 4,721 s each on 16 vCPUs (AMD EPYC, Intel Xeon).", "r²SCAN+rVV10 relaxation, 3 runs (137 atoms): 1,182 to 2,406 s each on 16 vCPUs (AMD EPYC).", "r²SCAN+rVV10 single point (137 atoms): 1,644 s on 32 vCPUs (AMD EPYC).", "rev-vdW-DF2 relaxation (137 atoms): 2,303 s on 16 vCPUs (Intel Xeon).", "rev-vdW-DF2 single point (137 atoms): 81 s on 32 vCPUs (AMD EPYC).", "vdW-DF2 relaxation (137 atoms): 3,268 s on 16 vCPUs (Intel Xeon).", "vdW-DF2 single point (137 atoms): 620 s on 60 vCPUs (AMD EPYC)."]}